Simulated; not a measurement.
{"material": "amorphous SiO₂/largely crystalline HfO₂ with an oxide layer of 50% Mg and 50% Sr", "family": "dipole layers between amorphous silica and largely crystalline hafnia", "design": {"dopant": "Mg", "codopant": "Sr", "share": 50}, "added_cations_1e14_per_cm2": {"Mg": 3.63, "Sr": 3.63}, "method": "Learned potentials made this structure. NEP89 quenched the two films, and PET-MAD relaxed them, and then, with every mass set to 25 u, melted the middle of the stack at 5000 K, held it at 3200 K for 4.5 ps, cooled it to 1400 K in 9 ps and then to 100 K, and relaxed it. r²SCAN at 500 eV (PAW, Γ point, dipole correction) then relaxed it for up to 12 steps, towards 0.12 eV/Å. Atoms tagged 0 stayed where the potentials put them, and those tagged 2 moved as one body. The undoped stacks' and crystalline oxides' values were calculated beforehand in the DFT code, with the same PAW files. A threshold shift is the vacuum step of a blank, which is the same stack with a layer of HfO₂, less this stack's.", "check_against_measurements": "This method missed its check: for six elements, differences between mean shifts were 0.32 V off, where 0.25 was allowed and predicting no change gives 0.44. That supports a large change's direction, and not its size. The other quantities are unchecked. Measured with Sr alone, in other stacks: the most negative of five caps of unknown dose (Kirsch et al., Applied Physics Letters, 2008), whose shifts were 0.25 to 0.6 V in size (Sivasubramani et al., VLSI Symposium 2007).", "limits": "There is no silicon channel, gate metal or fixed charge, and the layer was put at the interface by hand. The potentials have no explicit long-range electrostatics. PET-MAD's energies favour large dipoles more than r²SCAN's do, so it probably exaggerates differences between layers. The slab's free faces can set its gap. The melt's height is fixed by an assumed volume for each oxide, which the added thickness mostly repeats.", "note": "This is one small glass. Its step scatters from glass to glass by 0.6 to 1.2 V, depending on the layer, so only the mean of many is a prediction. A state's shares are as the DFT code divides it among the atoms, and another division would give other shares.", "zero_of_the_shifts": "The blank only adds HfO₂ to HfO₂, which should shift nothing, yet its vacuum step lies 0.26 ± 0.05 V from that of the stack with no layer, for an unknown cause. So the zero of these shifts is unsure by about that much, and those from the blank were mostly more negative than the measured ones.", "threshold_shift_of_all_cells_V": {"mean": -0.717, "standard_error": 0.08, "cells": 128, "mean_from_the_stack_with_no_layer": -0.452}, "r2SCAN": {"vacuum_step_hafnia_less_silica_eV": -1.622, "slab_gap_eV": 3.637, "highest_filled_state_shares": {"O": 0.95, "Si": 0.03, "Hf": 0.0, "Sr": 0.02, "Mg": 0.01}, "lowest_empty_state_shares": {"O": 0.39, "Si": 0.0, "Hf": 0.61, "Sr": 0.0, "Mg": 0.0}, "threshold_shift_V": 0.103, "largest_force_left_eV_per_angstrom": 0.049, "dopants": {"Mg": {"effective_coordination_number": 3.78, "oxygen_bond_angstrom": 1.978, "share_of_its_oxygens_on_Si": 0.79, "share_of_its_oxygens_on_Hf": 0.21}, "Sr": {"effective_coordination_number": 5.09, "oxygen_bond_angstrom": 2.527, "share_of_its_oxygens_on_Si": 0.75, "share_of_its_oxygens_on_Hf": 0.3}}, "Si_O_Si_bridges": 41, "oxygens_on_one_Si": 14, "O_O_bonds": 0}, "structure_from_the_learned_potentials": {"cell_angstrom": [10.5, 10.5, 29.0], "elements": "O Si O Si O O O Si O O Si Si O O Si Si O Si O Si O O O O O O Si O O Si Si O Si O O O O O O O O O Si O Si Si Si Si O O O O O O O O Si Si O O O O Si Si O O Si O O O O Si O O Hf O Hf O O O O O O O Hf Hf O Hf O O O O O O O O O O O Hf O Hf O O O Hf Hf O Hf O Hf O O O O Hf O O O O O Hf Hf Hf O Hf O Hf O O O O O Hf Hf O Hf Hf Hf O Hf O Hf O Sr Sr Mg Mg Sr O Mg O O O Sr O O Mg O O", "tags": "1001101011100111000101100011100111001000000110010111100010001011001111101211211111111112221221112222222121112221222121212221111122212112222111221111111111111111", "positions_angstrom": [[3.753, 0.279, 14.628], [8.084, 5.656, 6.805], [2.458, 1.23, 8.001], [0.277, 0.684, 15.9], [3.933, 5.867, 10.037], [4.621, 7.228, 5.71], [2.583, 3.38, 9.993], [8.967, 0.831, 7.389], [1.726, 7.287, 10.927], [5.847, 8.292, 10.834], [3.345, 4.582, 10.869], [7.81, 8.662, 7.006], [7.625, 8.585, 8.639], [8.547, 6.26, 11.146], [2.322, 6.805, 12.349], [6.695, 9.246, 9.835], [8.011, 5.58, 8.433], [2.859, 3.557, 5.972], [8.404, 7.239, 6.478], [8.361, 5.754, 12.748], [5.014, 1.647, 7.448], [9.115, 6.692, 13.809], [9.368, 1.39, 15.519], [6.356, 9.006, 6.374], [0.539, 3.223, 8.169], [4.599, 8.04, 8.173], [5.555, 2.627, 11.218], [9.074, 3.985, 10.177], [8.786, 9.888, 13.225], [5.016, 5.669, 6.124], [3.93, 6.607, 8.6], [7.578, 10.252, 10.765], [1.234, 7.403, 9.425], [2.379, 5.144, 12.078], [9.648, 1.973, 6.44], [4.716, 5.544, 7.702], [1.578, 0.863, 10.321], [10.43, 6.488, 9.157], [6.643, 5.344, 6.04], [5.637, 10.237, 8.963], [2.336, 6.854, 8.357], [2.965, 3.714, 7.583], [6.07, 1.26, 8.595], [7.018, 2.948, 11.895], [4.722, 8.488, 12.051], [10.417, 3.417, 6.651], [4.815, 8.59, 6.644], [8.836, 0.042, 11.781], [9.85, 0.458, 8.684], [10.153, 9.881, 11.125], [4.729, 1.369, 11.675], [10.21, 2.884, 18.101], [1.447, 7.565, 13.45], [3.967, 4.629, 5.377], [7.546, 1.38, 7.947], [0.984, 8.976, 9.249], [5.181, 10.049, 14.681], [3.644, 0.997, 6.859], [3.87, 9.921, 6.429], [9.304, 4.615, 6.42], [4.681, 3.952, 11.508], [1.226, 3.705, 5.668], [9.065, 5.617, 9.72], [8.614, 3.184, 11.535], [8.76, 9.914, 6.601], [3.258, 1.998, 5.612], [0.428, 10.383, 9.781], [3.557, 9.445, 11.535], [5.938, 2.442, 9.651], [9.097, 4.189, 12.754], [9.185, 1.677, 11.725], [2.073, 2.758, 8.536], [8.76, 5.356, 19.125], [3.244, 9.09, 21.801], [8.272, 3.681, 18.03], [8.456, 7.77, 19.938], [1.491, 7.976, 22.087], [1.514, 7.832, 19.959], [1.485, 10.439, 19.72], [4.962, 2.398, 19.886], [0.582, 9.783, 15.134], [6.691, 10.11, 17.913], [1.293, 5.341, 19.508], [6.369, 0.634, 14.772], [3.262, 1.042, 19.508], [3.115, 6.488, 19.478], [4.954, 10.327, 19.65], [10.242, 0.063, 23.19], [8.491, 4.16, 23.616], [4.99, 4.16, 23.623], [3.599, 4.838, 18.53], [8.493, 1.354, 23.564], [1.494, 9.414, 23.613], [5.015, 7.423, 19.812], [4.737, 3.129, 16.064], [1.186, 4.777, 16.643], [10.241, 9.09, 21.8], [8.49, 9.412, 23.615], [4.991, 6.603, 23.566], [3.243, 5.31, 23.192], [10.239, 1.313, 21.605], [3.244, 0.059, 23.192], [1.488, 6.604, 23.558], [8.452, 2.427, 19.968], [1.488, 1.356, 23.562], [10.277, 1.307, 19.429], [10.248, 6.63, 19.51], [6.765, 2.28, 17.935], [6.742, 0.061, 23.192], [3.244, 3.84, 21.801], [8.49, 2.725, 22.09], [8.705, 10.476, 19.305], [6.738, 3.841, 21.802], [3.243, 1.313, 21.61], [4.992, 9.411, 23.619], [1.629, 3.829, 18.178], [6.736, 6.564, 21.61], [3.258, 10.273, 17.739], [6.739, 9.092, 21.8], [1.527, 2.464, 19.989], [10.241, 6.562, 21.605], [8.49, 7.976, 22.089], [6.74, 5.309, 23.194], [1.547, 9.148, 18.219], [3.11, 2.335, 17.925], [8.375, 8.946, 17.887], [5.198, 8.979, 15.963], [4.939, 9.011, 17.974], [1.494, 4.162, 23.615], [3.243, 6.563, 21.608], [4.995, 1.354, 23.568], [6.812, 7.557, 17.822], [8.493, 6.601, 23.559], [4.966, 3.414, 17.97], [6.882, 6.436, 19.47], [10.243, 3.838, 21.8], [4.992, 7.973, 22.091], [1.493, 2.724, 22.088], [10.242, 5.31, 23.189], [10.309, 7.977, 18.002], [6.801, 0.971, 19.46], [3.937, 7.136, 12.515], [4.991, 2.723, 22.092], [6.74, 1.315, 21.608], [1.914, 10.227, 13.147], [6.58, 3.171, 14.534], [10.161, 8.244, 14.263], [3.483, 0.511, 10.486], [6.881, 7.11, 15.135], [1.43, 1.78, 15.571], [3.33, 1.628, 15.989], [6.894, 5.505, 13.331], [3.135, 7.77, 17.951], [8.186, 4.206, 16.189], [10.352, 3.786, 15.033], [6.381, 4.783, 18.526], [8.503, 8.856, 15.94], [8.158, 0.007, 14.93], [5.499, 9.01, 13.404], [0.268, 0.222, 17.527]]}, "structure_after_r2SCAN": {"cell_angstrom": [10.5, 10.5, 29.0], "elements": "O Si O Si O O O Si O O Si Si O O Si Si O Si O Si O O O O O O Si O O Si Si O Si O O O O O O O O O Si O Si Si Si Si O O O O O O O O Si Si O O O O Si Si O O Si O O O O Si O O Hf O Hf O O O O O O O Hf Hf O Hf O O O O O O O O O O O Hf O Hf O O O Hf Hf O Hf O Hf O O O O Hf O O O O O Hf Hf Hf O Hf O Hf O O O O O Hf Hf O Hf Hf Hf O Hf O Hf O Sr Sr Mg Mg Sr O Mg O O O Sr O O Mg O O", "tags": "1001101011100111000101100011100111001000000110010111100010001011001111101211211111111112221221112222222121112221222121212221111122212112222111221111111111111111", "positions_angstrom": [[3.699, 0.472, 14.366], [8.084, 5.656, 6.805], [2.458, 1.23, 8.001], [0.256, 0.905, 15.613], [3.936, 5.858, 10.039], [4.621, 7.228, 5.71], [2.556, 3.402, 9.994], [8.967, 0.831, 7.389], [1.707, 7.265, 10.921], [5.867, 8.258, 10.782], [3.326, 4.59, 10.882], [7.81, 8.662, 7.006], [7.625, 8.585, 8.639], [8.526, 6.32, 11.06], [2.313, 6.832, 12.355], [6.698, 9.248, 9.814], [8.011, 5.58, 8.433], [2.859, 3.557, 5.972], [8.404, 7.239, 6.478], [8.312, 5.851, 12.644], [5.014, 1.647, 7.448], [9.099, 6.774, 13.687], [9.33, 1.574, 15.25], [6.356, 9.006, 6.374], [0.539, 3.223, 8.169], [4.599, 8.04, 8.173], [5.52, 2.618, 11.144], [9.1, 4.007, 10.134], [8.72, 9.91, 13.142], [5.016, 5.669, 6.124], [3.93, 6.607, 8.6], [7.572, 10.294, 10.699], [1.232, 7.402, 9.421], [2.375, 5.164, 12.102], [9.648, 1.973, 6.44], [4.716, 5.544, 7.702], [1.58, 0.868, 10.299], [10.43, 6.488, 9.157], [6.643, 5.344, 6.04], [5.637, 10.237, 8.963], [2.336, 6.854, 8.357], [2.965, 3.714, 7.583], [6.07, 1.26, 8.595], [6.989, 2.964, 11.803], [4.69, 8.504, 11.931], [10.417, 3.417, 6.651], [4.815, 8.59, 6.644], [8.818, 0.086, 11.716], [9.85, 0.458, 8.684], [10.156, 9.916, 11.113], [4.725, 1.313, 11.512], [10.216, 3.145, 17.786], [1.43, 7.613, 13.434], [3.967, 4.629, 5.377], [7.546, 1.38, 7.947], [0.984, 8.976, 9.249], [5.128, 10.256, 14.444], [3.644, 0.997, 6.859], [3.87, 9.921, 6.429], [9.304, 4.615, 6.42], [4.632, 3.91, 11.54], [1.226, 3.705, 5.668], [9.074, 5.634, 9.685], [8.581, 3.216, 11.466], [8.76, 9.914, 6.601], [3.258, 1.998, 5.612], [0.431, 10.388, 9.76], [3.521, 9.393, 11.321], [5.925, 2.506, 9.581], [8.993, 4.26, 12.677], [9.168, 1.719, 11.675], [2.073, 2.758, 8.536], [8.748, 5.608, 18.785], [3.235, 9.309, 21.467], [8.266, 3.915, 17.728], [8.44, 7.997, 19.609], [1.483, 8.195, 21.752], [1.504, 8.062, 19.632], [1.467, 10.659, 19.411], [4.951, 2.629, 19.552], [0.59, 9.955, 14.953], [6.683, 10.324, 17.626], [1.281, 5.578, 19.164], [6.317, 0.837, 14.523], [3.242, 1.266, 19.178], [3.1, 6.713, 19.147], [4.952, 10.566, 19.361], [10.233, 0.282, 22.855], [8.482, 4.38, 23.281], [4.981, 4.379, 23.289], [3.603, 5.056, 18.234], [8.485, 1.574, 23.23], [1.485, 9.634, 23.279], [4.999, 7.655, 19.498], [4.706, 3.391, 15.741], [1.271, 5.026, 16.316], [10.232, 9.31, 21.466], [8.482, 9.632, 23.281], [4.982, 6.822, 23.232], [3.234, 5.529, 22.857], [10.23, 1.532, 21.271], [3.235, 0.279, 22.858], [1.48, 6.823, 23.224], [8.439, 2.666, 19.634], [1.479, 1.575, 23.228], [10.28, 1.548, 19.098], [10.249, 6.86, 19.181], [6.756, 2.5, 17.583], [6.733, 0.28, 22.858], [3.235, 4.06, 21.466], [8.481, 2.944, 21.755], [8.703, 10.721, 18.997], [6.729, 4.06, 21.468], [3.235, 1.533, 21.275], [4.983, 9.63, 23.285], [1.648, 4.063, 17.85], [6.728, 6.783, 21.276], [3.252, 10.482, 17.479], [6.73, 9.311, 21.465], [1.532, 2.692, 19.659], [10.232, 6.782, 21.271], [8.482, 8.195, 21.755], [6.731, 5.528, 22.859], [1.536, 9.381, 17.886], [3.102, 2.547, 17.576], [8.346, 9.147, 17.652], [5.158, 9.206, 15.73], [4.921, 9.226, 17.725], [1.486, 4.381, 23.281], [3.234, 6.783, 21.274], [4.986, 1.573, 23.234], [6.773, 7.766, 17.526], [8.484, 6.821, 23.225], [4.954, 3.637, 17.647], [6.87, 6.639, 19.148], [10.234, 4.058, 21.466], [4.983, 8.192, 21.756], [1.484, 2.944, 21.754], [10.234, 5.529, 22.854], [10.3, 8.218, 17.694], [6.79, 1.212, 19.128], [3.928, 7.181, 12.499], [4.982, 2.942, 21.758], [6.731, 1.534, 21.274], [1.883, 10.265, 12.923], [6.615, 3.374, 14.333], [10.078, 8.382, 14.178], [3.497, 0.467, 10.297], [6.799, 7.359, 14.884], [1.383, 2.007, 15.226], [3.294, 1.948, 15.588], [6.822, 5.664, 13.171], [3.116, 7.982, 17.631], [8.22, 4.439, 15.902], [10.391, 4.034, 14.761], [6.374, 4.994, 18.206], [8.499, 9.018, 15.715], [8.086, 0.19, 14.768], [5.455, 9.158, 13.226], [0.286, 0.509, 17.249]]}, "run_times": ["melt and quench of 2 cells with the learned potential PET-MAD, 64 runs (160 atoms): 1,977 to 6,755 s each on 4 vCPUs (AMD EPYC, Intel Xeon).", "r²SCAN relaxation, 128 runs (160 atoms): 87 to 1,146 s each on 16 vCPUs (AMD EPYC, Intel Xeon).", "HSE06 single point, 4 runs (160 atoms): 406 to 487 s each on 16 vCPUs (AMD EPYC)."]}